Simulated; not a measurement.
{"formula": "AgCuIn2S4", "space_group": "I-4", "property": "Pockels effect", "method": {"name": "r²SCAN perturbation theory for χ⁽²⁾, the Raman tensors, the Born charges and the vibrations at Γ, in a clamped cell at 0 K and at low optical frequency", "program": "The DFT code, with our own scripts for combining those by Veithen, Gonze and Ghosez's formula", "known_error": "The error of these figures isn't known, since our tests against measurement counted no such run."}, "notes": ["Where copper's 3d shell is filled, it lies too high in r²SCAN, which tends to make the gap far too narrow, so the electrons' response may be several times too large.", "The remaining notes are on the crystal's structure and ground state.", "r²SCAN puts Cu's and Ag's filled d levels too high, so such a compound's gap is typically 0.6 to 1.1 eV too narrow, and can close."], "caution": "Some of these results are doubtful; see the notes after them.", "structure": {"cell": {"a": 5.67, "c": 11.361}, "sites": [["Ag", "2a", 0, 0, 0], ["Cu", "2c", 0, 0.5, 0.25], ["In", "2b", 0, 0, 0.5], ["In", "2d", 0, 0.5, 0.75], ["S", "8g", 0.2318, 0.2588, 0.3668]], "relaxed_in": "r²SCAN", "starting_structure": "a calculated one from the Materials Project"}, "values": {"largest_r_pm_per_V": null, "largest_n3r_pm_per_V": null, "largest_n3r_over_the_permittivity_along_the_field_pm_per_V": null}, "ground_state": {"method": "r²SCAN", "program": "dft", "energy_above_hull_meV_per_atom": 6, "magnetic_order": "none"}, "notes_on_the_results": {"notes": ["This run failed a check, so its figures are only in these notes, as calculated, and aren't given as values. In r²SCAN the least direct gap is only 0.44 eV, which is too small for us to rely on a response of third order.", "The electrons' response keeps r²SCAN's own gap, which is about 0.4 eV on its k-mesh, though a mesh can miss the band edges. The cell is clamped, as above its acoustic resonances, so the part that a piezoelectric strain adds is left out.", "r in pm/V, with its electrons' and its ions' parts in brackets, and x, y and z along a, b and c: r₄₁ = +2.27 (+0.28, +1.99), r₆₃ = +2.12 (+0.28, +1.84), r₅₁ = −1.80 (−1.66, −0.15), r₁₃ = −1.63 (−1.65, +0.02), and symmetry gives the rest.", "The largest coefficient for any polarisation of the light and direction of the field is 3.27 pm/V, for light polarised at θ = 53° from z and φ = −26° from x, and a field at θ = 59° from z and φ = −25° from x. The clamped permittivity along that field is 11.2.", "Of that coefficient, taken as positive, the electrons give +1.43 pm/V and the ions +1.83. The ions' largest parts come from the vibrations at 226 cm⁻¹ (+1.55 pm/V, with its kinetic energy 80% on S) and 217 cm⁻¹ (+0.80 pm/V, with 78% on S).", "The electrons' refractive index n at low frequency is 2.858 for light polarised across c and 2.855 along it. A field E changes the refractive index n by −n³rE/2.", "The product n³r reaches 76.2 pm/V, for about the same light and field as r.", "The ratio of n³r to the clamped permittivity along the field reaches 6.84 pm/V, for about the same light and field as r."]}, "run_times": {"this_property": ["r²SCAN DFPT Raman tensors and χ⁽²⁾ with their ground state (8 atoms, 4×4×4 k-mesh, 1,200-point k-mesh for the field's response in a reduced basis): 57 min on 16 vCPUs (AMD EPYC).", "r²SCAN DFPT Γ-point phonons, permittivity and Born charges with their ground state (8 atoms, 200 k-points, 3,520-point k-mesh for the field's response in a reduced basis): 26 min on 32 vCPUs (Intel Xeon).", "Together these used 29 vCPU-hours."]}}